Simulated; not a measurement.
{"formula": "NiAsF", "space_group": "P2_1", "property": "refractive index and optical absorption", "method": {"name": "r²SCAN by independent particles, moved to HSE06's gap, without excitons, local fields, phonons or spin–orbit coupling", "program": "dft", "known_error": "We have no test on magnets, and in our tests on 54 other crystals with direct gaps over 1.2 eV, it missed the refractive index measured below the gap by 3% on average."}, "notes": ["HSE06 can hold up moments and open a false gap in a compound that is really a metal, as many with one d electron or a mixed valence are.", "The onsets share the error of HSE06's gap. In our tests on 44 magnetic insulators of 3d metals, HSE06 missed the measured gap, mostly an edge of absorption, by 0.7 eV on average, and was usually too wide.", "The remaining notes are on the crystal's structure and ground state.", "r²SCAN can choose the wrong magnetic order, or give one to a crystal that really has none."], "caution": "Some of these results are doubtful; see the notes after them.", "structure": {"cell": {"a": 3.45, "b": 4.258, "c": 5.874, "beta": 93.43}, "sites": [["Ni", "2a", 0.2276, 0, 0.2961], ["As", "2a", 0.298, 0.6989, 0.9624], ["F", "2a", 0.2489, 0.3189, 0.5391]], "relaxed_in": "r²SCAN", "starting_structure": "a calculated one from the Open Quantum Materials Database"}, "values": {"refractive_index_at_long_wavelengths": 4.24, "electronic_permittivity": 18.0, "refractive_index_at_589_nm": 4.66, "refractive_index_at_589_nm_by_polarisation": {"at 45° from a": 3.37, "along b": 5.95, "at 42° from c": 4.46}, "birefringence_at_long_wavelengths": 1.809, "birefringence_at_589_nm": 2.588, "abbe_number": null, "onset_of_direct_absorption_at_1_per_μm_eV": 1.09, "onset_above_band_gap_eV": 0.4, "onset_of_direct_absorption_at_10_per_μm_eV": 1.26, "direct_absorption_at_589_nm_per_μm": 68, "efficiency_of_an_ideal_solar_cell_0.5_μm_thick_by_direct_absorption_percent": 16.5}, "ground_state": {"method": "r²SCAN", "program": "dft", "energy_above_hull_meV_per_atom": 349, "magnetic_order": "antiferromagnetic"}, "notes_on_the_results": {"notes": ["Every transition is moved up by 0.58 eV, which makes the least direct gap 1.06 eV, as in HSE06. The band gap in HSE06 is 0.69 eV, and without phonons nothing is absorbed between the two.", "The transition across r²SCAN's least direct gap is forbidden or nearly so: its Kane energy 2|p|²/m is under 0.01 eV. The first transition at that point whose mean Kane energy is 1 eV or more lies 1.99 eV higher.", "Some polarisation reaches 1 per μm at 1.07 eV, and at 1.41 eV all of them do, a spread of 0.34 eV. The first polarisation lies along b and the last perpendicular to the ab plane, 90° apart.", "Up to 8 eV, the mean ε₂, smoothed, has a peak of 29 at 2.4 eV.", "Light of 589 nm lies above the direct gap, so the index there is the real part of a complex one, which we haven't tested and which can change fast with the wavelength. The mean index doesn't rise from 656 nm to 486, where it is 5.04 and 3.61, so it has no Abbe number.", "Sunlight (AM1.5G) offers 60.9 mA/cm² above the band gap of 0.69 eV, of which a film 500 nm thick on a mirror, with no reflection at its front, absorbs 44.4 by direct transitions. With only the radiative loss of a perfect absorber with that gap, a film's efficiency would be 16.5%. With so indirect a gap a real film also absorbs with a phonon's help, as silicon does, and could be far more efficient. That is as uncertain as the absorption near the edge.", "The shift exceeds the gap that it corrects, so the strength of the absorption near the edge is uncertain. Where that absorption is strong, the index is uncertain too, even at long wavelengths. In a magnet one shift for all transitions is crude, and those within an ion's own shell, which colour many such crystals, are missing.", "The remaining notes are on the crystal's structure and ground state.", "The crystal's relaxation began in space group Pmn2_1 with 6 atoms in the primitive cell, and didn't keep that symmetry.", "Against the structure on which the magnetic orders were first compared, the lowest one's relaxation strains the crystal by up to 5.2% and shifts atoms by up to 0.16 Å.", "Without a U, the gap in r²SCAN of a compound with moments on an open d shell can be several times too narrow."]}, "run_times": {"this_property": ["HSE06 single point with band energies (12 atoms, 48 k-points, bands at 9 k-points, spin-polarised): 72 s on 16 vCPUs (AMD EPYC).", "PBEsol+U single point, 2 runs (12 atoms, 20 k-points, spin-polarised): 7 to 11 s each on 4 vCPUs (AMD EPYC).", "PBEsol+U search for the lowest filling of the orbitals (12 atoms, 20 k-points, spin-polarised, light settings): 10 s on 4 vCPUs (AMD EPYC).", "HSE06 single point with band energies (12 atoms, 48 k-points, bands at 9 k-points, spin-polarised): 6.0 min on 16 vCPUs (AMD EPYC).", "r²SCAN single point with independent-particle optics, 2 runs (12 atoms, 252 k-points, spin-polarised): 44 s (1 k-point for the optics, 35 empty bands) and 17 min (58 empty bands) on 16 vCPUs (AMD EPYC).", "Together these used 6.8 vCPU-hours."]}}